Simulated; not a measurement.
{"property": "capture of carriers at a defect's level", "host": "Hf₀.₅Zr₀.₅O₂ in hafnia's polar orthorhombic form, with Hf and Zr in alternate (001) planes", "formula": "HfZrO4", "space_group": "Pc", "defect": "N on a site of O next to Sr on a site of Hf", "symbol": "N_O–Sr_Hf", "level": "(-2/-3)", "lies_on": "site 4 of O's 4 kinds (2 Hf and 2 Zr at a mean 2.19 Å in the crystal)", "series": ["Capture at the levels of N_O–Sr_Hf in Hf₀.₅Zr₀.₅O₂ in hafnia's polar orthorhombic form, with Hf and Zr in alternate (001) planes", "Capture at the (-2/-3) level of N_O in Hf₀.₅Zr₀.₅O₂ in hafnia's polar orthorhombic form, with Hf and Zr in alternate (001) planes, alone and with a neighbouring defect", "Capture at the (-2/-3) level of Sr_Hf in Hf₀.₅Zr₀.₅O₂ in hafnia's polar orthorhombic form, with Hf and Zr in alternate (001) planes, alone and with a neighbouring defect"], "method": "Every value is calculated by DFT, and not measured, in our plane-wave PAW DFT code. Each is under its method's name: the screened hybrid HSE06; DD-r²SCAN, which is r²SCAN with a share of 1/ε∞ = 0.205 of unscreened exact exchange; the middle-range hybrid HISS; or plain r²SCAN, whose gap is too narrow. The cell has 144 sites, on r²SCAN's lattice, with one mean-value k-point and smooth cutoffs centred on 510 eV (HSE06 and HISS) and 540 eV (DD-r²SCAN and r²SCAN). Each charge's start came from a search of many sites, shapes and spins in r²SCAN and HSE06, on an earlier build. HSE06 relaxed those starts. To find two states that a downhill path joins, one charge's structure is then given the other charge and relaxed. Each method relaxed both states at those spins, and followed each along the line through the minima, with closed shells kept unpolarised. Lower electronic states were searched for at both minima's structures, and not at the other points. The points take a looser SCF tolerance than the default, which moved a test's energy by under 0.2 meV. Where the carrier leaves its orbital on the defect, the difference of the two curves is extended as a straight line. Levels have Kumagai and Oba's correction (Phys. Rev. B 89, 195205), and count from that method's own band edges. The ions beyond the cell are added, as a second vibration that a point charge displaces, to the relaxation energies, Huang–Rhys factors, light, barriers and cross-sections. Cross-sections follow Alkauskas, Yan and Van de Walle (Phys. Rev. B 90, 075202), on each method's anharmonic curves. All take HSE06's electron–phonon coupling with the bands within 26 meV of the edge, uncorrected for the cell's charge, and a point charge's Sommerfeld factor at HSE06's harmonic mean mass. That analysis is by our own code. There is no spin–orbit coupling, dispersion term, vibrational entropy or narrowing of the gap by vibrations.", "lab_check": {"result": "This kind missed most of the marks that were set before it was compared with measurements. Only its levels passed. The figures are HSE06's, mostly for Si, Ge and GaN, and no gate oxide or silicon nitride was checked.", "levels": "Passed in HSE06 and DD-r²SCAN, and missed in the other two. 55 of 57 were found, and missed by 0.13 eV on average (10% of the gap), and by up to 0.67. DD-r²SCAN's missed by 0.13, HISS's by 0.18 and r²SCAN's by 0.28. Differences within a host missed by 0.14 eV, which is 90% of their mean size, though those over 0.2 eV had the right sign in 93% of pairs. The only three in oxides (Ga₂O₃ and ZnO) were all about 0.4 eV too shallow (34 to 71% of their depth). HSE06's gaps of GaN and AlN are 8% too narrow, and the other hybrids' 5 to 16% too wide. Oxides' gaps may be further off.", "relaxation_energies": "Missed. 20 were too large by 0.17 eV on average (53% of the measured mean), as an offset and not a factor, and the other hybrids' were larger still. In GaN about 0.07 eV of that comes from how the measured ones are defined. Changes within a host were good to 28%, and those over 0.1 eV had the right sign in 96% of pairs. Ten phonon energies were 37% too low, largely as they leave out the ions beyond the cell.", "light": "Missed. All 16 energies were too low, by 0.45 eV on average (17%; DD-r²SCAN's missed by 12% and HISS's by 11%) and by up to 1.3 in ZnO, though changes over 0.2 eV within a host all had the right sign. Ten widths in GaN were within 11% on average, but their order was unreliable.", "cross_sections": "Missed badly. 30 of 44 got a value. The 16 that release under three times their relaxation energy were off by a median factor of 10, and by up to 10⁵. The other 14 were off by a median factor of about 6,000, and by up to 10¹⁰ or more, nearly all too low, as were all 7 at attractive centres.", "barriers": "Missed. The cross-sections' own had a value for only 11, which missed by 0.02 eV on average, or as much as their size. Of the 16 classical barriers on the curves, 8 were under 0.1 eV, and the rest were 0.12 to 2.3 eV. So a high barrier or a small cross-section here doesn't show that the real capture is slow."}, "known_error": "A random sample, of 69 levels of 25 defects, was repeated in HSE06 in a cell about twice as large, at one k-point. In gaps over 2 eV the levels moved by 0.3% of the gap on average, the relaxation energies by 1.5% of their mean and the barriers by 5% of theirs. In narrower gaps those were 1.3%, 7% and 27%, the last mostly in a few cases. Cross-sections typically moved under twofold, but at worst by over 10⁵ (in Ge). By the later, fuller set of those repeats, about one in nine distances between the minima, and one in seven Huang–Rhys factors, moved by 10% or more. Searching 26 crossings in all coordinates changed their barriers by about 20% of their mean, and lowered 5 by over 0.1 eV. In a small cell, VASP's HSE06 repeated 172 sums of the two relaxation energies to 0.3% of their mean in the wider gaps, and to 0.5% in the narrower. In one more it ended in another electronic state, and was 55% higher. A barrier that rests on an extended curve is rough. Searching 61 defects again, with three times the random moves, found a lower state at 7 of their 183 stable charges (4%).", "definitions": "Q is the mass-weighted distance along the straight line from the higher charge's minimum (x = 0) to the lower's (x = 1). A charge's relaxation energy is its energy at the other's structure above its own minimum. Its phonon energy is from the cell's curvature along Q about that minimum, and its Huang–Rhys factor counts the phonons in its relaxation. A barrier on the curves is the least classical energy at which the two states meet, with the carrier at its band's edge. Tunnelling or a crossing off the line can make a real activation energy far lower, and a repulsive centre's field adds to it. Marcus's is (released − λ)²/4λ, for the mean relaxation energy λ, where the two are within twofold. A capture is inverted if it releases more than the final charge's relaxation energy. Light's energies are vertical ones, between the level and that band's edge. They're given where they lie in the gap and both charges keep the carrier on the defect, and don't show that it glows. A width is at half height, for a Gaussian. It takes one vibration along the line for all those in the cell, and so is narrower than they would give wherever soft and stiff ones both take part. A cross-section is for direct capture by many phonons alone, into one final structure, and is the coefficient over √(3kT/m), with the density-of-states mass. It leaves out capture through excited or hydrogen-like states, other vibrations, Auger capture and light, so a real one can be far larger. The carrier is taken to be in its band, though many oxides trap holes by themselves. A host's atom between the sites, with an empty site beside it, has sometimes just swung aside by about 1 Å, with its bonds whole. A small v is a vacancy.", "notes_with_values_in_HSE06_unless_they_name_another_method": ["In this host HSE06 traps a hole with no defect, about 0.35 eV from its band's edge. So a defect binds one only by as much as its level is deeper than that.", "Some of these results are doubtful; see the notes after them."], "band_gap_eV": {"HSE06": 5.62, "DD-r²SCAN": 6.33, "HISS": 6.49, "r²SCAN": 4.47}, "level_above_valence_band_eV": {"HSE06": 2.54, "DD-r²SCAN": 3.01, "HISS": 3.27, "r²SCAN": 1.82}, "distance_between_the_minima_u½Å": {"HSE06": 2.62, "DD-r²SCAN": 2.64, "HISS": 2.69, "r²SCAN": 2.49}, "longest_move_of_an_atom_Å": {"HSE06": 0.12, "DD-r²SCAN": 0.12, "HISS": 0.13, "r²SCAN": 0.12}, "part_of_each_relaxation_energy_from_ions_beyond_the_cell_eV": 0.29, "states": [{"charge": -2, "net_spin_μB": 1, "structure_in_HSE06": "One N lies on a 4-fold site of O, with 1 Hf at 2.14 Å, 2 Zr at 2.20 to 2.23 Å, 1 Sr at 2.49 Å and 5 O at 2.50 to 2.75 Å. One Sr lies on a 7-fold site of Hf, with 7 O at 2.25 to 3.06 Å and 1 N at 2.49 Å. Those two atoms are 2.49 Å apart.", "relaxation_energy_eV": {"HSE06": 1.12, "DD-r²SCAN": 1.16, "HISS": 1.24, "r²SCAN": 1.0}, "phonon_energy_meV": {"HSE06": 31, "DD-r²SCAN": 32, "HISS": 32, "r²SCAN": 31}, "Huang_Rhys_factor": {"HSE06": 30.0, "DD-r²SCAN": 31.0, "HISS": 33.0, "r²SCAN": 26.0}}, {"charge": -3, "net_spin_μB": 0, "structure_in_HSE06": "One N lies on a 4-fold site of O, with 1 Hf at 2.05 Å, 2 Zr at 2.05 to 2.12 Å, 1 Sr at 2.46 Å and 1 O at 2.54 Å. One Sr lies on a 7-fold site of Hf, with 7 O at 2.27 to 3.09 Å and 1 N at 2.46 Å. Those two atoms are 2.46 Å apart.", "relaxation_energy_eV": {"HSE06": 1.13, "DD-r²SCAN": 1.16, "HISS": 1.22, "r²SCAN": 1.04}, "phonon_energy_meV": {"HSE06": 33, "DD-r²SCAN": 34, "HISS": 34, "r²SCAN": 33}, "Huang_Rhys_factor": {"HSE06": 29.0, "DD-r²SCAN": 29.0, "HISS": 31.0, "r²SCAN": 26.0}}], "electron_capture": {"reaction": "N_O–Sr_Hf(-2) + e⁻ → N_O–Sr_Hf(-3)", "centre": "repulsive", "energy_released_eV": {"HSE06": 3.08, "DD-r²SCAN": 3.32, "HISS": 3.22, "r²SCAN": 2.64}, "Marcus's_barrier_eV": {"HSE06": 0.85, "DD-r²SCAN": 0.99, "HISS": 0.8, "r²SCAN": 0.65}, "emitted_light_eV": {"HSE06": 1.95, "DD-r²SCAN": 2.15, "HISS": 2.0, "r²SCAN": 1.61}, "its_width_at_0_K_eV": {"HSE06": 0.52, "DD-r²SCAN": 0.53, "HISS": 0.54, "r²SCAN": 0.51}, "absorbed_light_that_frees_the_carrier_eV": {"HSE06": 4.2, "DD-r²SCAN": 4.48, "HISS": 4.46, "r²SCAN": 3.64}, "doubts_on_the_cross_section": "The coupling along the line is very weak, as it is where symmetry forbids it, so other vibrations, or a band just past the edge, may carry the capture.", "direct_multiphonon_cross_section_at_300_K_cm²": {"HSE06": "under 1e-24", "DD-r²SCAN": "under 1e-24", "HISS": "under 1e-24", "r²SCAN": "under 1e-24"}, "in_HSE06": {"coupling_eV_per_u½Å": 0.0004, "coupling_taken_at": "N_O–Sr_Hf(-3)", "Sommerfeld_factor_at_300_K": 0.0004}}, "hole_capture": {"reaction": "N_O–Sr_Hf(-3) + h⁺ → N_O–Sr_Hf(-2)", "centre": "attractive", "energy_released_eV": {"HSE06": 2.54, "DD-r²SCAN": 3.01, "HISS": 3.27, "r²SCAN": 1.82}, "barrier_rests_on_an_extended_curve_in": "HSE06 and HISS", "Marcus's_barrier_eV": {"HSE06": 0.44, "DD-r²SCAN": 0.73, "HISS": 0.85, "r²SCAN": 0.16}, "emitted_light_eV": {"HSE06": 1.42, "DD-r²SCAN": 1.85, "HISS": 2.04, "r²SCAN": 0.83}, "its_width_at_0_K_eV": {"HSE06": 0.52, "DD-r²SCAN": 0.54, "HISS": 0.56, "r²SCAN": 0.49}, "absorbed_light_that_frees_the_carrier_eV": {"HSE06": 3.67, "DD-r²SCAN": 4.18, "HISS": 4.5, "r²SCAN": 2.86}, "doubts_on_the_cross_section": "An attractive centre often captures much faster through its hydrogen-like states.", "direct_multiphonon_cross_section_at_300_K_cm²": {"HSE06": 7.2e-20, "DD-r²SCAN": 1.6e-22, "HISS": 2.4e-23, "r²SCAN": 4.1e-17}, "its_range_among_the_hybrids_in_decades": 3.5, "in_HSE06": {"coupling_eV_per_u½Å": 0.0029, "coupling_taken_at": "N_O–Sr_Hf(-2)", "Sommerfeld_factor_at_300_K": 27.0, "coefficient_at_300_K_cm³_per_s": 5.3e-13, "cross_section_cm²": {"150 K": 2e-20, "450 K": 3.3e-19}, "its_activation_energy_near_300_K_eV": 0.08}}, "agreement_between_methods": {"the_level_lies": {"in the gap's lower half": "HSE06, DD-r²SCAN and r²SCAN", "in the gap's upper half": "HISS"}, "the_lower_barrier_on_the_curves_is": {"the hole's": "HSE06, DD-r²SCAN and r²SCAN", "neither, within 0.05 eV or both too high": "HISS"}, "the_electron's_capture_is": {"inverted": "HSE06, DD-r²SCAN, HISS and r²SCAN"}, "the_hole's_capture_is": {"inverted": "HSE06, DD-r²SCAN, HISS and r²SCAN"}, "range_of_λ_among_the_hybrids_as_percent_of_its_mean": 9}, "atoms_in_HSE06": {"orbital_that_takes_the_carrier": "By Löwdin's projections at x = 0.5 and one k-point, which can make like atoms differ, it has 64% on N1 (mostly p) and 6% on Zr1 (mostly d), and 1% on the half of the atoms that is furthest from the defect.", "bonds_and_near_distances_that_change_most_Å_from_-2_to_-3": ["Zr1–N1 2.205 → 2.055", "Zr2–N1 2.226 → 2.117", "O12–Hf1 2.152 → 2.243", "Hf1–N1 2.138 → 2.050", "Zr1–O10 2.191 → 2.275", "Zr2–O11 2.146 → 2.221"], "columns": "atom | place at x = 0, in Å from the defect's middle | move to x = 1, in Å | moments at x = 0 and 1, in μB | Bader charges likewise", "nearest_atoms": ["N1 | 0.69 0.79 0.67 | 0.00 -0.04 0.01 | 0.71 0.00 | -1.28 -1.71", "Sr1 | -0.69 -0.79 -0.67 | 0.01 0.01 -0.01 | 0.05 0.00 | 1.59 1.57", "Hf1 | 2.03 1.62 -0.77 | -0.07 -0.04 0.08 | 0.02 0.00 | 2.72 2.70", "Zr1 | 1.70 -0.75 1.88 | -0.06 0.09 -0.05 | 0.03 0.00 | 2.68 2.63", "Zr2 | -0.99 1.66 1.84 | 0.10 -0.05 -0.05 | 0.02 0.00 | 2.69 2.66", "O1 | -1.64 -2.60 -1.61 | 0.00 -0.02 0.00 | 0.01 0.00 | -1.35 -1.36", "O2 | -2.17 0.41 0.66 | -0.02 -0.01 -0.01 | 0.01 0.00 | -1.37 -1.37", "O3 | 1.25 -1.84 -1.59 | -0.01 -0.02 -0.04 | 0.00 0.00 | -1.36 -1.36", "O4 | -0.02 -1.75 1.44 | 0.00 -0.04 -0.01 | 0.01 0.00 | -1.34 -1.34", "O5 | 0.59 0.78 -2.06 | -0.01 0.00 -0.04 | 0.02 0.00 | -1.38 -1.39", "O6 | -2.33 0.41 -2.06 | 0.00 0.01 -0.01 | 0.00 0.00 | -1.37 -1.37", "O7 | 0.44 0.68 3.15 | -0.01 -0.02 0.05 | 0.03 0.00 | -1.38 -1.38", "O8 | 2.53 2.63 1.10 | 0.07 0.08 0.00 | 0.05 0.00 | -1.35 -1.37", "O9 | 3.31 0.29 0.54 | 0.02 0.03 0.01 | 0.01 0.00 | -1.39 -1.38", "O10 | 1.18 -1.68 3.80 | -0.02 -0.01 0.01 | 0.00 0.00 | -1.38 -1.38", "O11 | -1.52 2.66 3.67 | 0.02 0.00 -0.01 | 0.00 0.00 | -1.38 -1.39", "O12 | 3.78 2.67 -1.47 | -0.01 0.00 -0.01 | 0.00 0.00 | -1.39 -1.38"]}, "curves_in_HSE06": {"columns": "x | Q in u½Å | the cell's energy in eV above its own minimum, of N_O–Sr_Hf(-2) | of N_O–Sr_Hf(-3). Brackets mark a point that the curve leaves out, as one charge's electrons are changing their state there or before it, and a dash one that wasn't obtained.", "points": ["-1.85 | -4.85 | 2.595 | 6.021", "-1.35 | -3.53 | 1.394 | 4.223", "-0.87 | -2.29 | 0.594 | 2.777", "-0.41 | -1.09 | 0.136 | 1.636", "0.00 | 0.00 | 0.000 | 0.843", "0.25 | 0.65 | 0.051 | 0.484", "0.50 | 1.31 | 0.205 | 0.219", "0.75 | 1.96 | 0.465 | 0.056", "1.00 | 2.62 | 0.833 | 0.000", "1.40 | 3.66 | 1.637 | 0.150", "1.79 | 4.69 | (2.634) | 0.614", "2.18 | 5.70 | (3.571) | 1.416", "2.57 | 6.73 | – | 2.619"]}, "host_crystal": {"primitive_cell_Å": ["0.0000 5.0511 0.0000", "-0.0077 0.0000 5.0781", "5.2654 0.0000 -0.0080"], "supercell_matrix": [[-2, 1, -1], [1, -2, -1], [-1, -2, 1]], "nearest_image_Å": 12.5, "means_over_directions_in_r²SCAN": {"optical_permittivity": 4.88, "static_permittivity": 23.6, "mean_longitudinal_optical_phonon_meV": 83}, "masses_of_one_band_and_valley_in_HSE06": {"electron": {"density_of_states": 1.8, "harmonic_mean": 1.8}, "hole": {"density_of_states": 2.5, "harmonic_mean": 1.7}}}, "notes_on_the_results": {"notes_with_values_in_HSE06_unless_they_name_another_method": ["N_O–Sr_Hf(-2) is never the lowest charge (a negative U), by at least 0.09 eV: -1 and -3 are equal at 2.57 eV from the valence band's edge, though their lowest states and its own aren't all on one kind of site.", "This N_O–Sr_Hf(-3) lies 0.06 eV above the lowest that was found at that charge, which lies on site 3 of O's 4 kinds (2 Hf and 2 Zr at a mean 2.19 Å in the crystal). The level between the two charges' lowest states, which needs a change of site, is at 2.48 eV from the valence band's edge.", "In the search for starts this pair at -2 and -3 lay above its separated parts at every Fermi level, so there it isn't bound, and would last only while they can't move."]}, "run_times": ["HSE06 relaxation and search for lower electronic states in our DFT code, 3 runs (144 atoms): 28 to 33 s each on one H100.", "HSE06 in our DFT code: both charges' relaxations, the points of both curves, and the searches for lower electronic states (144 atoms): 215 s on one H100.", "HSE06 relaxation of the perfect supercell, and band edges in the primitive cell, in our DFT code (144 atoms): 24 s on one H200.", "HSE06 electron–phonon couplings with the band edges in our DFT code (144 atoms): 148 s on one H100.", "DD-r²SCAN in our DFT code: both charges' relaxations, the points of both curves, and the searches for lower electronic states (144 atoms): 247 s on one H100.", "DD-r²SCAN relaxation of the perfect supercell, and band edges in the primitive cell, in our DFT code (144 atoms): 24 s on one H200.", "HISS in our DFT code: both charges' relaxations, the points of both curves, and the searches for lower electronic states (144 atoms): 300 s on one H100.", "HISS relaxation of the perfect supercell, and band edges in the primitive cell, in our DFT code (144 atoms): 34 s on one H200.", "r²SCAN in our DFT code: both charges' relaxations, the points of both curves, and the searches for lower electronic states (144 atoms): 768 s on 32 vCPUs (Intel Xeon 6975P-C).", "r²SCAN relaxation of the perfect supercell, and band edges in the primitive cell, in our DFT code (144 atoms): 17 s on 32 vCPUs (AMD EPYC)."]}